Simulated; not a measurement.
{"formula": "Ag5(PO4)Se", "space_group": "P4/nmm", "property": "lattice thermal conductivity", "of": {"temperature_K": 600}, "method": {"name": "the phonons' Boltzmann equation with three-phonon, four-phonon and isotope scattering, and wave-like tunnelling between branches, on forces from r²SCAN", "program": "The DFT code, phono3py 4.13 and FourPhonon 1.3, with our own scripts for the force constants", "known_error": "In our tests near 300 K, some in PBEsol, crystals that were too anharmonic for this method or had imaginary modes came out at 0.3 to 4 times the measured value."}, "notes": ["The crystal is taken as perfectly ordered, and any mixing of its elements on one kind of site, as in a solid solution, would usually lower the conductivity, and greatly if their masses differ widely.", "An element's sites are numbered in the order in which the structure lists them.", "Wavevectors q are in the reciprocal axes of the conventional cell.", "The remaining notes are on the crystal's structure and ground state.", "r²SCAN puts Cu's and Ag's filled d levels too high, so such a compound's gap is typically 0.8 to 1.5 eV too narrow, and can close."], "caution": "Some of these results are doubtful; see the notes after them.", "values": {"conductivity_W_per_m_K": null}, "structure": {"origin_choice": 2, "cell": {"a": 6.872, "c": 7.29}, "sites": [["Ag", "2c", 0.25, 0.25, 0.0308], ["Ag", "8j", 0.032, 0.032, 0.3053], ["P", "2a", 0.75, 0.25, 0], ["O", "8i", 0.25, 0.5656, 0.8775], ["Se", "2c", 0.25, 0.25, 0.5082]], "relaxed_in": "r²SCAN", "starting_structure": "a calculated one from the Materials Project"}, "ground_state": {"method": "r²SCAN", "program": "dft", "energy_above_hull_meV_per_atom": 0, "magnetic_order": "none"}, "notes_on_the_results": {"notes": ["The conductivity isn't settled, since at 600 K the calculated widths of its phonons are on average 23.3% of their frequencies, counting none as over 100%, and we trust this perturbation theory only up to 8%. Without four-phonon scattering, whose calculated rates are unsure once they are so high, the mean width would be 13.2%. The fitted force constants give no imaginary phonon.", "The solution itself came to 0.53 W/(m K), as a mean over directions. That and the figures below may be far off, and count as no values. In our tests, crystals that were too anharmonic mostly came out at 0.4 to 0.9 times their measured conductivities, but CuI at 4 times. The force constants were fitted to the forces in 62 randomly displaced supercells, with Born charges found by perturbation theory with r²SCAN.", "By direction, the solution came to 0.58 W/(m K) in the plane of a and b, and 0.44 along c.", "The heat capacity is 2.47 MJ/(m³ K). In displacements as large as classical thermal motion's, the cubic forces are 25% of the harmonic ones. The strongest bonds set that figure, which says little of a loosely held atom. Over all the modes, most of which carry little heat, the phonons' widths are on average 23.3% of their frequencies, and would be 13.2% without four-phonon scattering. Four-phonon collisions make 34% of the scattering of those that carry the heat.", "Half of the heat is carried by phonons below 33 cm⁻¹, and nine tenths below 251, in a spectrum that reaches 1028 and whose widest gap runs from 559 to 903. Half is carried by free paths of over 2.8 nm, in modes that hold 0.81% of the heat capacity. Half is carried by phonons that are faster than 1.5 km/s, and half by those that live longer than 1.4 ps. These medians follow whichever modes still carry the heat, so more scattering can raise them.", "By frequency, in steps of 100 cm⁻¹ from zero, the shares of the heat are 73, 12, 7, 0, 1 and 4%, with 3% above 600. By branch, counted from the lowest at each wavevector, the first 6 carry 22, 25, 8, 5, 2 and 1%, and the other 60 together 37%.", "These are the 8 modes with the largest shares of the heat on this mesh of 343 wavevectors, each with its number of equivalent wavevectors, its frequency, speed and lifetime, and their joint share: branch 2 at q = (1/7, 0, 0), ×4, 13 cm⁻¹, 1.8 km/s, 16 ps, 8.0%; branch 3 at q = (1/7, 0, 0), ×4, 25 cm⁻¹, 3.4 km/s, 3.1 ps, 5.0%; branch 1 at q = (1/7, 0, 1/7), ×8, 15 cm⁻¹, 1.5 km/s, 8.3 ps, 4.5%; branch 2 at q = (1/7, 0, 1/7), ×8, 18 cm⁻¹, 1.7 km/s, 4.7 ps, 3.4%; branch 4 at q = (1/7, 0, 1/7), ×8, 35 cm⁻¹, 3.1 km/s, 1.4 ps, 3.0%; branch 2 at q = (1/7, 1/7, 1/7), ×8, 19 cm⁻¹, 1.5 km/s, 4.8 ps, 2.4%; branch 3 at q = (0, 0, 1/7), ×2, 24 cm⁻¹, 3.6 km/s, 2.5 ps, 2.1%; branch 1 at q = (1/7, 0, 0), ×4, 13 cm⁻¹, 1.8 km/s, 4.4 ps, 2.1%. The modes nearest Γ also stand for the longer waves that the mesh misses, so their shares, and those of the lowest frequencies, depend on the mesh. The four-phonon rates are sampled at random, so the lifetime and share of a mode that is scattered mostly that way can be far off.", "It would be 25% higher without four-phonon scattering, the same with one isotope of each element, and the same by relaxation times. Tunnelling between modes gives 65% of it, or 0.35 W/(m K), which is left out of the shares of the heat above. Our own correction for the longest sound waves, which phono3py's mesh samples poorly, gives 5% of the conductivity. In grains of 100 nm, whose walls scatter every phonon, it is 0.52 W/(m K), or 98% as much. Of the heat in those grains, tunnelling aside, half is carried below 34 cm⁻¹ and nine tenths below 258, and the lowest three branches carry 52%. With the bulk crystal's tunnelling, the conductivity within such a grain is 0.57 W/(m K) along a, 0.57 along b and 0.43 along c. Tunnelling isn't calculated again for the mean values without four-phonon scattering, with one isotope of each element and in grains, but is held at 0.35 W/(m K).", "By the fitted force constants, the lowest optical mode at Γ is 33 cm⁻¹, moving the atoms mostly perpendicular to c, with 99% of its kinetic energy on Ag (99% on Ag2); and the lowest mode of the waves that double the cell, at Z, is 31 cm⁻¹, moving the atoms mostly perpendicular to c, with 86% of its kinetic energy on Ag (73% on Ag2 and 13% on Ag1). Under 40 cm⁻¹ the fit can be off by tens of cm⁻¹, and can hide a weak instability.", "At 600 K its phonons are strongly damped. Heat then also shifts their frequencies, which is left out, and can change the value by a third or more.", "A separate calculation of its harmonic spectrum, by frozen waves, found no imaginary mode at its own wavevectors."]}, "run_times": {"this_property": ["Drawing of randomly displaced supercells: 2 s on 4 vCPUs (Intel Xeon).", "r²SCAN single point, 66 runs: from 18 s (66 atoms, 6 k-points) to 1.8 min (110 atoms, 12 k-points) on 16 vCPUs (AMD EPYC), summing to 47 min.", "r²SCAN DFPT permittivity and Born charges with their ground state (22 atoms, 5×5×5 k-mesh, 8×8×8 k-mesh for the density and further k-points of its own for the field's response): 5.5 min on 16 vCPUs (Intel Xeon).", "phono3py and FourPhonon, phonon Boltzmann transport with three-phonon scattering and randomly sampled four-phonon processes, after a fit of force constants to given forces (22 atoms, 343 three-phonon q-points): 3.2 min on 16 vCPUs (AMD EPYC).", "Together these used 15 vCPU-hours."]}}